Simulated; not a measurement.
{"formula": "Au5Zn2", "space_group": "C2/c", "property": "Mössbauer parameters", "of": {"nucleus": "197Au"}, "method": {"name": "r²SCAN", "program": "dft", "known_error": "Those of linear gold(I) were 11 to 38% too small, and those of square-planar gold(III) up to 1.9 mm/s off, most of all where the measured one is near zero."}, "notes": ["Spin–orbit coupling is left out, which can move the gradients at and beside Au. In our tests it moved some heavy elements' by next to nothing, and Bi's in Bi₂Se₃ by over half."], "caution": "Some of these results are doubtful; see the notes after them.", "structure": {"cell": {"a": 12.861, "b": 4.922, "c": 7.365, "beta": 94.02}, "sites": [["Au", "4e", 0, 0.2343, 0.25], ["Au", "8f", 0.1229, 0.1751, 0.9486], ["Au", "8f", 0.2184, 0.3462, 0.3192], ["Zn", "8f", 0.0828, 0.3191, 0.5964]], "relaxed_in": "r²SCAN", "starting_structure": "a calculated one from the Alexandria database"}, "values": {"sites": {"Au1": {"isomer_shift_mm_per_s": null, "quadrupole_splitting_mm_per_s": 1.41, "Vzz_1e21_V_per_m2": 12.7, "asymmetry": 0.55, "Vzz_axis": "along b"}, "Au2": {"isomer_shift_mm_per_s": null, "quadrupole_splitting_mm_per_s": 1.07, "Vzz_1e21_V_per_m2": 9.15, "asymmetry": 0.8, "Vzz_axis": "at 41° to its shortest bond (to Zn)"}, "Au3": {"isomer_shift_mm_per_s": null, "quadrupole_splitting_mm_per_s": 0.69, "Vzz_1e21_V_per_m2": 6.04, "asymmetry": 0.66, "Vzz_axis": "at 56° to its shortest bond (to Zn)"}}}, "ground_state": {"method": "r²SCAN", "program": "dft", "energy_above_hull_meV_per_atom": 17, "magnetic_order": "none"}, "notes_on_the_results": {"notes": ["The parameters are for atoms at rest. Velocities are for the γ ray of 77.3 keV. The splitting has the sign of eQVzz, for the ground level's tabulated quadrupole moment Q of +547 mb (Stone, IAEA, INDC(NDS)-0833, 2021). A site's number counts its element's sites in the structure's order.", "At Au1 the isomer shift comes out as +0.95 mm/s.", "At Au2 the isomer shift comes out as +0.83 mm/s.", "At Au3 the isomer shift comes out as +0.23 mm/s.", "At Au3, a coarser mesh of k-points changes the quadrupole splitting by 0.05 mm/s.", "By Löwdin's projections in the DFT code, Au1's d orbitals hold 9.78 electrons, and dxy + dx²−y² − (dxz + dyz)/2 − dz² is −0.02, with z along the axis of Vzz; Au2's d orbitals hold 9.78 electrons, and dxy + dx²−y² − (dxz + dyz)/2 − dz² is −0.01, with z along the axis of Vzz; Au3's d orbitals hold 9.78 electrons, and dxy + dx²−y² − (dxz + dyz)/2 − dz² is −0.01, with z along the axis of Vzz. These counts move charge from anions to cations, so they compare only between sites with like neighbours, and to about 0.03 electron. A positive imbalance makes Vzz more positive, but uneven p orbitals, which aren't counted, often outweigh it.", "The isomer shift is against a source in Pt, from the density at the nucleus by a straight line that is fitted to the measured shifts of 12 sites. It misses those by nearly a fifth of their range, so the shift isn't given as a value."]}, "run_times": {"this_property": ["r²SCAN single point with electric field gradients (14 atoms, 900 k-points): 60 s on 16 vCPUs (Intel Xeon).", "r²SCAN single point with electric field gradients on a coarser k-mesh as a check (14 atoms, 400 k-points): 74 s on 4 vCPUs (Intel Xeon).", "r²SCAN single point (14 atoms, 400 k-points): 58 s on 16 vCPUs (Intel Xeon).", "Together these used 36 vCPU-minutes."]}}